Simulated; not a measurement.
{"formula": "Sr2Au2Sb", "space_group": "C2/m", "property": "Mössbauer parameters", "of": {"nucleus": "121Sb"}, "method": {"name": "r²SCAN+rVV10", "program": "dft", "known_error": "In our tests its isomer shifts missed 16 measured ones by 0.5 mm/s on average, and its quadrupole couplings missed 83 measured ones of various elements, three of them Sb's, by 10% in the median."}, "notes": ["The parameters are for atoms at rest. Velocities are for the γ ray of 37.13 keV. The coupling is eQVzz, for the ground level's tabulated quadrupole moment Q of −543 mb (Stone, IAEA, INDC(NDS)-0833, 2021).", "The isomer shift is against InSb, from the density at the nucleus by a straight line that is fitted to the measured shifts of 16 sites. In our tests that line put InSb itself at +0.47 mm/s, and not at zero. How well it ranks similar crystals hasn't been tested.", "Spin–orbit coupling is left out, which can move the gradients at and beside Au and Sb. In our tests it moved some heavy elements' by next to nothing, and Bi's in Bi₂Se₃ by over half."], "values": {"sites": {"Sb": {"isomer_shift_mm_per_s": 0.95, "quadrupole_coupling_mm_per_s": 6.86, "Vzz_1e21_V_per_m2": -15.7, "asymmetry": 0.47, "Vzz_axis": "at 89° to its shortest bond (to Au)"}}}, "structure": {"cell": {"a": 11.661, "b": 4.574, "c": 12.141, "beta": 117.43}, "sites": [["Sr", "4i", 0.0482, 0, 0.3622], ["Sr", "4i", 0.1941, 0, 0.1005], ["Au", "4i", 0.3726, 0, 0.4153], ["Au", "4i", 0.4738, 0, 0.1062], ["Sb", "4i", 0.2645, 0, 0.6833]], "relaxed_in": "r²SCAN+rVV10", "starting_structure": "a calculated one from the Alexandria database"}, "ground_state": {"method": "r²SCAN+rVV10", "program": "dft", "energy_above_hull_meV_per_atom": 96, "magnetic_order": "none"}, "notes_on_the_results": {"notes": ["By Löwdin's projections, Sb's valence shell holds 1.53 s and 3.95 p electrons, of which the p orbital along the axis of Vzz holds 1.41 electrons, and the two across it 1.27 each on average. These counts move charge from anions to cations, so they compare only between sites with like neighbours, and to about 0.03 electron. In our tests an imbalance of under 0.2 electron followed the gradient poorly. In a few test crystals an s electron was worth about −19 mm/s of shift, and a p electron +1."]}, "run_times": {"this_property": ["r²SCAN+rVV10 single point with electric field gradients, 2 runs (10 atoms): 39 s (1,512 k-points) and 40 s (800 k-points) on 16 vCPUs.", "r²SCAN+rVV10 single point (10 atoms, 384 k-points): 27 s on 16 vCPUs (Intel Xeon).", "Together these used 28 vCPU-minutes."]}}